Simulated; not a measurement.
{"formula": "CuScO2", "space_group": "R-3m", "property": "point defect", "of": {"defect": "O vacancy"}, "method": {"name": "r²SCAN supercell at one k-point, searched from several starting structures in PBEsol, corrected for its size, and set against HSE06's band edges", "program": "VASP 6.6.1, with our DFT code for the band edges and the permittivity, and pydefect 0.10.1 for the correction", "known_error": "Seven anion vacancies' levels were 0.6 eV from measured ones on average; formation energies were 0.5 eV off for Schottky and Frenkel pairs, nearly all in halides, and a like calculation of neutral oxygen vacancies was 0.8 eV off."}, "notes": ["Charges from +2 to −4 were calculated, in a supercell of 60 atoms whose images lie 9.6 Å apart. There, at one mean-value k-point, away from Γ, VASP relaxed 18 defect structures with PBEsol, and then, with r²SCAN, the best at each charge that the defect held. A relaxation stops, often at its first step in the second functional, once it is predicted to gain under 4 meV more in the first or 8 meV in the second, and that gain is counted. One that runs out of steps may have up to 50 meV left. The size correction (after Kumagai and Oba) uses a static permittivity of 8.0 to 14.8 by axis.", "O₂ is taken as no richer than at 1000 K and 1 bar, and all else is at 0 K.", "The remaining notes are on the crystal's structure and ground state.", "r²SCAN binds monovalent Cu in oxides too weakly against divalent Cu and the metal, by about 0.1 eV for each Cu atom in our test against measurement. So it makes Cu₂O unstable against CuO and Cu, though the real one is stable.", "r²SCAN puts Cu's and Ag's filled d levels too high, so such a compound's gap is typically 0.8 to 1.5 eV too narrow, and can close."], "caution": "Some of these results are doubtful; see the notes after them.", "structure": {"cell": {"a": 3.216, "c": 17.031}, "sites": [["Cu", "3a", 0, 0, 0], ["Sc", "3b", 0, 0, 0.5], ["O", "6c", 0, 0, 0.107]], "relaxed_in": "r²SCAN", "starting_structure": "a measured one from the Crystallography Open Database"}, "values": {"host_band_gap_eV": 3.6, "stable_charges": [2, 1, 0, -2], "further_charges_may_be_stable": true, "transition_levels": [{"charges": "+2/+1", "above_valence_band_eV": 0.74, "below_conduction_band_eV": 2.86}, {"charges": "+1/0", "above_valence_band_eV": 1.18, "below_conduction_band_eV": 2.41}, {"charges": "0/-2", "above_valence_band_eV": 2.99, "below_conduction_band_eV": 0.61}], "formation_energy_with_fermi_level_at_valence_band_top_eV": {"+2": 2.15, "+1": 2.89, "0": 4.07, "-1": 7.21, "-2": 10.05}, "formation_energy_with_fermi_level_in_mid_gap_eV": 4.07, "growth_for_these_energies": {"favours_the_defect": "most", "chemical_potentials_from_elements_at_0_K_eV": {"O": -1.54}, "in_equilibrium_with": ["the phases into which the crystal would decompose, in its place", "elemental Cu", "solid Sc₂O₃ from the Materials Project"]}, "unpaired_electrons": {"+2": 0, "+1": 1, "0": 0, "-2": 0}, "capture_of_a_carrier": {"charge_before": 1, "captures": "electron", "zero_phonon_line_eV": 2.41, "relaxation_energy_eV": 0.55, "mean_phonon_energy_meV": 39, "huang_rhys_factor": 14.3, "classical_barrier_to_nonradiative_capture_eV": 1.56, "emission_peak_if_radiative_eV": 1.86, "emission_width_at_300_K_eV": 0.43}}, "ground_state": {"method": "r²SCAN", "program": "our DFT code", "energy_above_hull_meV_per_atom": 12, "magnetic_order": "none"}, "notes_on_the_results": {"notes": ["Aligned by the mean electrostatic potential, HSE06's valence-band top lies 0.71 eV below r²SCAN's, and its conduction-band bottom 0.38 eV above r²SCAN's, whose gap is 2.51 eV with the supercell's settings. Unless it is said below, a deep level stays put while those edges move, so its depth changes by that edge's shift.", "The level (0/−2) takes more than one electron at once (negative U), and there the charge −1 lies 0.15 eV higher.", "At a charge of +2, its nearest Cu (at first 1.82 Å away) moves about 0.4 Å outwards, and its 3 nearest Sc (at first 2.12 Å away) move about 0.25 Å outwards. At a charge of +1, with one unpaired electron and 34% of the atoms' spin on two Cu and one Sc, its nearest Cu (at first 1.82 Å away) moves about 0.1 Å inwards, and its 3 nearest Sc (at first 2.12 Å away) move about 0.1 Å outwards. At a charge of 0, its nearest Cu (at first 1.82 Å away) moves about 0.3 Å inwards, and its 3 nearest Sc (at first 2.12 Å away) move by under 0.05 Å on average. At a charge of −2, its nearest Cu (at first 1.82 Å away) moves about 0.25 Å inwards, and its 3 nearest Sc (at first 2.12 Å away) move by under 0.05 Å on average. At a charge of −3, with one unpaired electron and 48% of the atoms' spin on four Cu, its nearest Cu (at first 1.82 Å away) moves about 0.3 Å inwards, and its 3 nearest Sc (at first 2.12 Å away) move by under 0.05 Å on average.", "These energies put the crystal 12 meV per atom above its competing phases of other formulas, which is within the functional's error, so it is taken as level with them, which narrows the chemical potentials' range or fixes them.", "At a charge of +1 the defect can capture an electron from the conduction-band bottom, which frees 2.41 eV. The atoms then move, by 3.8 amu^½ Å in mass-weighted distance, and give 0.55 eV to phonons, so the emission peaks at 1.86 eV. Of that relaxation, 0.20 eV is the correction for the cell's size, mostly for the ions' polarisation beyond it. The motion and its forces are only those within the cell. By the forces that set off that motion, the phonons' mean energy is 39 meV, and so the Huang–Rhys factor is 14. That makes the band 0.34 eV wide at half its height in the cold, and 0.43 eV at 300 K. The two states' parabolas cross 1.6 eV up, which is the classical barrier to capture without light. Any error in HSE06's gap passes into these energies. Stiff modes rule the phonons' mean energy, so the Huang–Rhys factor is a lower bound. In our tests in GaN, this method's emission peaks were 0.15 to 0.9 eV too low.", "At a charge of −3 or −4 the defect has more electrons than its kind usually holds. The extra electrons may be trapped on the host's atoms beside it, and no run shows whether they would be lower if trapped far away.", "A charge more negative than −2 would be unusual for this defect, and isn't counted. Whether a charge more negative than −2 is stable isn't known, since that turns on an energy that this method can't give.", "These numbers aren't settled, and are only for information. With the Fermi level at the valence-band top, the formation energy came out at 13.15 eV at a charge of −3 and 16.31 eV at −4. Counted from the valence-band top, the runs put the level (−2/−3) at 3.10 eV and the level (−3/−4) at 3.16 eV.", "HSE06 often makes so wide a gap too narrow, by a few tenths of an eV or, in the widest, by over 2 eV, so levels may lie further from one edge or both than is given, and one just inside the true gap may be missed. The edges' error also passes into the formation energies of charged states, and of those with a shallow or localised carrier."]}, "run_times": {"this_property": ["Our DFT code, r²SCAN single point (4 atoms, 196 k-points): 3 s on 4 vCPUs (AMD EPYC).", "Our DFT code, HSE06 single point with band energies, 2 runs (4 atoms, 196 k-points): 7 s (bands at 1 k-point) and 23 s (bands at 3 k-points) on 16 vCPUs (AMD EPYC).", "Our DFT code, r²SCAN single point with band energies (4 atoms, 432 k-points, bands at 4 k-points): 3 s on 4 vCPUs (AMD EPYC).", "Our DFT code, r²SCAN DFPT Γ-point phonons, permittivity and Born charges with their ground state (4 atoms, 338 k-points, further k-points of its own for the field's response): 13 s on 4 vCPUs (AMD EPYC).", "pydefect, finite-size charge corrections, 22 runs: 2 to 4 s each on 4 vCPUs, summing to 57 s.", "Its runs, timed or not, include those on the perfect crystal, and any on an element, but not those behind its hull of competing phases."]}}